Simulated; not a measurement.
{"formula": "CaMgB12", "space_group": "P4/mmm", "property": "spin–orbit splittings at the band edges", "method": {"name": "r²SCAN with spin–orbit coupling", "program": "dft", "known_error": "In our tests on 11 semiconductors with no atom heavier than tellurium, r²SCAN's split-off energies were typically 5% under the measured ones (in Carrier and Wei, arXiv:cond-mat/0403409), while its gaps are usually too narrow, and its spin splittings have had only one test against measurement (Sakano et al., arXiv:1205.3005)."}, "notes": ["The bands, and so the gap, were made self-consistent with spin–orbit coupling, with no atom moved.", "The crystal has an inversion, which with time reversal keeps every level twofold, so no band's spins are split."], "caution": "The crystal's structure or ground state is in some doubt; see the notes after the results.", "structure": {"cell": {"a": 4.118, "c": 8.231}, "sites": [["Ca", "1a", 0, 0, 0], ["Mg", "1b", 0, 0, 0.5], ["B", "2h", 0.5, 0.5, 0.1016], ["B", "2h", 0.5, 0.5, 0.4001], ["B", "8t", 0.2015, 0.5, 0.2517]], "relaxed_in": "r²SCAN", "starting_structure": "a calculated one from the Alexandria database"}, "values": {"r²SCAN_gap_without_the_coupling_eV": 0.31, "r²SCAN_gap_with_the_coupling_eV": 0.31, "valence_top_at": "X", "conduction_bottom_at": "Γ", "valence_spin_splitting_meV": 0, "valence_spin_splitting_coefficient_α_eV_Å": 0, "conduction_spin_splitting_meV": 0, "conduction_spin_splitting_coefficient_α_eV_Å": 0}, "ground_state": {"method": "r²SCAN", "program": "dft", "energy_above_hull_meV_per_atom": 64, "magnetic_order": "none"}, "notes_on_the_results": {"notes": ["Without the coupling, neither edge is a threefold level that lies clear of the other bands, so no split-off energy is given.", "The remaining notes are on the crystal's structure and ground state.", "In r²SCAN, a gap as narrow as this crystal's is often half the real one, or less."]}, "run_times": {"this_property": ["r²SCAN+SOC single point with band energies (14 atoms, 100 k-points, with a search for the band edges over many further k-points): 7 s on 16 vCPUs (AMD EPYC)."]}}